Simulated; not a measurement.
{"formula": "LiNbO3", "space_group": "R3c", "property": "a dopant's or impurity's charge states, levels and formation energy", "of": {"defect": "interstitial Ta"}, "series": ["Guests between the atoms in LiNbO3 (R3c)", "Ta between the atoms in different crystals"], "results": {"r²SCAN": {"method": {"name": "r²SCAN supercell at one k-point, searched from several starting structures in PBEsol, with more supplied afterwards, corrected for its size, and set against HSE06's band edges, with the energies of the states that are stable or nearly so from a larger supercell of 190 atoms", "program": "VASP 6.6.1 for the supercells and the alignment of the band edges, and our DFT code for the host's permittivities, gap in HSE06 and competing phases, with our own scripts for the search, the relaxations and the size correction", "known_error": "As it's run here, against 10 measured levels of interstitials (all in Si or Ge), this method was 0.08 eV off on average, or 7% of the gap (18% at worst), where guessing mid-gap is 27% off. Any that it didn't find in the gap (2) count as at its edge. That passed our mark. As it's run here, against 33 measured levels of 4d and 5d metals on a site (21 in Si or Ge), this method was 0.18 eV off on average, or 14% of the gap (35% at worst), and mostly too high, where guessing mid-gap is 26% off. Any that it didn't find in the gap (5) count as at its edge. That passed our mark. The tests of the method as it's run here weren't blind: the calculation, and our rules for which values count, were refined after results on those cases had been seen, though nothing was fitted to them. Formation energies were checked only for 8 interstitial 3d metals in Si, and were 0.43 eV (16%) from measured ones on average, and mostly too low.", "formation_energies": "They are VASP's, all lowered by 0.24 eV, which is our DFT code's difference from it on single points at a charge of +5, each with its own elements. That is because VASP's PAW files here are lighter. At a charge of +3 the shifted energy still lies about 0.18 eV below our DFT code's."}, "values": {"host_band_gap_in_HSE06_eV": 5.03, "stable_charges": [5, 3, 2], "further_charges_may_be_stable": true, "transition_levels": [{"charges": "+5/+3", "above_valence_band_eV": 3.87, "below_conduction_band_eV": 1.17}, {"charges": "+3/+2", "above_valence_band_eV": null, "below_conduction_band_eV": null}], "formation_energy_with_fermi_level_at_valence_band_top_eV": {"+5": -17.27, "+3": -9.54, "+2": null}, "formation_energy_with_fermi_level_in_mid_gap_eV": -4.69, "growth_for_these_energies": {"favours_the_defect": "most", "chemical_potentials_from_elements_at_0_K_eV": {"Ta": -2.05}, "in_equilibrium_with": ["solid LiNbO₂ from the Materials Project", "solid LiNb₃O₈ from the Materials Project", "solid LiTaO₃ from the Materials Project"]}}, "bader_charges": {"method": "Bader's partition of r²SCAN's density in our DFT code, on VASP's structures and spins, in units of e. They are usually much smaller than formal charges.", "by_the_cell's_charge": {"+5": {"guest": 3.03, "nearest_neighbours": [{"element": "O", "count": 6, "mean_charge": -1.29, "in_the_perfect_crystal": -1.26}]}, "+3": {"guest": 3.04, "nearest_neighbours": [{"element": "O", "count": 6, "mean_charge": -1.29, "in_the_perfect_crystal": -1.26}]}}}, "second_code": {"method": "Our DFT code repeated the stable states in r²SCAN as single points on VASP's structures and spins, with its own PAW files and its own energies of the elements. It then searched each for a lower electronic state, with the spin free and the atoms held. The structures, the band edges, any change in a larger supercell and any hydrogen-like estimate are taken from the first calculation, so those aren't checked.", "levels_above_valence_band": {"(+5/+3)": {"VASP_eV": 3.87, "dft_eV": 3.95, "difference_as_percent_of_the_gap": 1.8}}, "formation_energy_from_the_elements_in_mid_gap": {"VASP_eV": -6.51, "dft_eV": -6.75, "difference_as_percent": -3.6}, "search_by_charge": {"+5": "It found no state more than 0.05 eV lower.", "+3": "It found no state more than 0.05 eV lower."}}}, "HSE06": {"method": {"name": "HSE06 supercell at one k-point, with the atoms relaxed from where r²SCAN left them after a search in PBEsol, and from the structures that were supplied afterwards, and corrected for its size, with r²SCAN's changes of energy in a larger supercell of 190 atoms", "program": "Our DFT code, after the semilocal runs in VASP 6.6.1, with our own scripts for the search, the relaxations and the size correction", "known_error": "As it's run here, against 9 measured levels of interstitials (all in Si or Ge), this method was 0.13 eV off on average, or 12% of the gap (28% at worst), where guessing mid-gap is 26% off. Any that it didn't find in the gap (2) count as at its edge. That missed our pass mark, since it lacked over a fifth of the levels. It gave no value for 1 more. As it's run here, against 33 measured levels of 4d and 5d metals on a site (21 in Si or Ge), this method was 0.12 eV off on average, or 10% of the gap (32% at worst), and mostly too high, where guessing mid-gap is 26% off. Any that it didn't find in the gap (6) count as at its edge. That passed our mark. The tests of the method as it's run here weren't blind: the calculation, and our rules for which values count, were refined after results on those cases had been seen, though nothing was fitted to them."}, "values": {"host_band_gap_eV": 5.13, "stable_charges": null, "transition_levels": [{"charges": "+5/+3", "above_valence_band_eV": 3.92, "below_conduction_band_eV": 1.21}, {"charges": "+3/+1", "above_valence_band_eV": null, "below_conduction_band_eV": null}, {"charges": "+1/0", "above_valence_band_eV": null, "below_conduction_band_eV": null}]}}, "DD-RSH-CAM": {"method": {"name": "DD-RSH-CAM supercell at one k-point, with the atoms relaxed from where r²SCAN left them after a search in PBEsol, and from the structures that were supplied afterwards, and corrected for its size, with r²SCAN's changes of energy in a larger supercell of 190 atoms", "program": "Our DFT code, after the semilocal runs in VASP 6.6.1, with our own scripts for the search, the relaxations and the size correction", "known_error": "As it's run here, against 9 measured levels of interstitials (all in Si or Ge), this method was 0.23 eV off on average, or 20% of the gap (54% at worst), and mostly too high, where guessing mid-gap is 26% off. Any that it didn't find in the gap (2) count as at its edge. That missed our pass mark, since it lacked over a fifth of the levels. It gave no value for 1 more. As it's run here, against 31 measured levels of 4d and 5d metals on a site (21 in Si or Ge), this method was 0.17 eV off on average, or 13% of the gap (32% at worst), and mostly too high, where guessing mid-gap is 25% off. Any that it didn't find in the gap (6) count as at its edge. That passed our mark. It gave no value for 2 more. The tests of the method as it's run here weren't blind: the calculation, and our rules for which values count, were refined after results on those cases had been seen, though nothing was fitted to them."}, "values": {"host_band_gap_eV": 6.19, "stable_charges": null, "transition_levels": [{"charges": "+5/+3", "above_valence_band_eV": 4.63, "below_conduction_band_eV": 1.56}, {"charges": "+3/+1", "above_valence_band_eV": null, "below_conduction_band_eV": null}, {"charges": "+1/0", "above_valence_band_eV": null, "below_conduction_band_eV": null}]}}}, "formation_energy_from_the_elements_in_mid_gap": {"about": "The guest comes from its element at 0 K, and any atom that it replaces returns to its own, so no compound limits their chemical potentials. The Fermi level is in the middle of HSE06's gap, and each method has its own lowest charge there. The elements have r²SCAN's structures and magnetic orders in each method, but for weak moments and moves worth under 0.05 eV, and any change that r²SCAN found in a larger supercell is added in each. Unless it's noted otherwise, the r²SCAN and rev-vdW-DF2 values are VASP's, shifted by our DFT code's difference from it on single points in r²SCAN. The HSE06 value comes from the same code and supercells as its levels, with no dispersion forces. The rev-vdW-DF2 value comes from single points in VASP on r²SCAN's structures and spins, at each charge within 0.5 eV of the lowest in r²SCAN. HSE06's and rev-vdW-DF2's formation energies haven't been checked against measurements. HSE06's value rests on elemental Ta, and a hybrid is poorly suited to a metal with partly filled d bands. The shift of VASP's values is 0.24 eV downwards.", "r²SCAN": {"program": "VASP, shifted towards our DFT code", "charge": 5, "energy_eV": -6.75}, "HSE06": {"program": "our DFT code", "charge": 5, "energy_eV": -6.61, "by_charge_with_fermi_level_at_valence_band_top_eV": {"+5": -19.43, "+3": -11.59}}, "rev-vdW-DF2": {"program": "VASP, shifted towards our DFT code", "charge": 5, "energy_eV": -6.07}, "agreement": {"on_the_sign": "they agree", "spread_eV": 0.68, "spread_as_percent_of_the_mean_size": 10}}, "explaining_quantities": {"about": "These are for the first supercell, and the charges that came out stable, except those whose energy is only an estimate. Each functional relaxes from the last one's structure, and stops once it's predicted to gain under 8 meV more (16 in r²SCAN, after its first step), so distances may be a few hundredths of an Å off its own minimum, or still the last one's. One k-point can split bonds that should be equal, by as much as 6% for a soft centre in a narrow gap, and so a splitting of that size doesn't show a real distortion. A guest's move off its site may be false too. Orbitals are Kohn–Sham ones at the supercell's one k-point, which misses the band edges, and count from that functional's own valence-band top with no correction for the cell's charge, so they aren't transition levels. The nearest atoms needn't all be bonded.", "host_band_edges_on_r²SCAN's_structure_with_the_mean_potentials_aligned": {"r²SCAN": {"valence_band_top_eV": 0.0, "conduction_band_bottom_eV": 3.94}, "HSE06": {"valence_band_top_eV": -0.71, "conduction_band_bottom_eV": 4.32}}, "host_static_permittivity_in_r²SCAN_principal_values": [24.3, 39.6, 39.6], "r²SCAN": {"moments_and_shares": "within VASP's atomic spheres", "by_charge": {"+5": {"nearest_atoms_Å": {"O": [1.93, 1.93, 1.94, 2.06, 2.08, 2.11]}, "largest_move_of_a_host_atom_Å": 3.05, "the_cell's_moment_μB": 0, "highest_filled_orbital": {"eV": -0.07, "percent_on_the_guest": 0}, "lowest_empty_orbital": {"eV": 3.64, "percent_on_the_guest": 1}}, "+3": {"no_atom_moved_in_this_functional": true, "nearest_atoms_Å": {"O": [1.89, 1.89, 1.9, 2.09, 2.1, 2.19]}, "largest_move_of_a_host_atom_Å": 3.93, "the_cell's_moment_μB": 0, "highest_filled_orbital": {"eV": 2.33, "percent_on_the_guest": 0}, "lowest_empty_orbital": {"eV": 3.7, "percent_on_the_guest": 1}}}}, "HSE06": {"moments_and_shares": "Hirshfeld's and Voronoi's, in our DFT code", "by_charge": {"+5": {"is_settled": false, "nearest_atoms_Å": {"O": [1.92, 1.92, 1.93, 2.06, 2.07, 2.1]}, "largest_move_of_a_host_atom_Å": 3.07, "the_cell's_moment_μB": 0, "highest_filled_orbital": {"eV": -0.07, "percent_on_the_guest": 0}, "lowest_empty_orbital": {"eV": 4.91, "percent_on_the_guest": 1}}, "+3": {"is_settled": false, "nearest_atoms_Å": {"O": [1.88, 1.88, 1.89, 2.1, 2.11, 2.21]}, "largest_move_of_a_host_atom_Å": 3.95, "the_cell's_moment_μB": 0, "highest_filled_orbital": {"eV": 2.68, "percent_on_the_guest": 0}, "lowest_empty_orbital": {"eV": 5.0, "percent_on_the_guest": 1}}, "+1": {"is_settled": false, "nearest_atoms_Å": {"O": [2.02, 2.04, 2.06, 2.06, 2.11], "Li": [2.46], "Nb": [2.51]}, "largest_move_of_a_host_atom_Å": 0.59, "the_cell's_moment_μB": 0, "highest_filled_orbital": {"eV": 3.94, "percent_on_the_guest": 17}, "lowest_empty_orbital": {"eV": 5.04, "percent_on_the_guest": 2}}}}, "DD-RSH-CAM": {"moments_and_shares": "Hirshfeld's and Voronoi's, in our DFT code", "by_charge": {"+5": {"is_settled": false, "nearest_atoms_Å": {"O": [1.91, 1.92, 1.92, 2.04, 2.06, 2.07]}, "largest_move_of_a_host_atom_Å": 3.08, "the_cell's_moment_μB": 0, "highest_filled_orbital": {"eV": -0.05, "percent_on_the_guest": 0}, "lowest_empty_orbital": {"eV": 5.98, "percent_on_the_guest": 0}}, "+3": {"is_settled": false, "nearest_atoms_Å": {"O": [1.87, 1.88, 1.89, 2.09, 2.1, 2.22]}, "largest_move_of_a_host_atom_Å": 3.95, "the_cell's_moment_μB": 0, "highest_filled_orbital": {"eV": 2.94, "percent_on_the_guest": 0}, "lowest_empty_orbital": {"eV": 6.07, "percent_on_the_guest": 1}}, "+1": {"is_settled": false, "nearest_atoms_Å": {"O": [2.0, 2.03, 2.07, 2.07, 2.1], "Li": [2.47], "Nb": [2.49]}, "largest_move_of_a_host_atom_Å": 0.61, "the_cell's_moment_μB": 0, "highest_filled_orbital": {"eV": 4.29, "percent_on_the_guest": 18}, "lowest_empty_orbital": {"eV": 6.13, "percent_on_the_guest": 2}}}}}, "structure": {"host": {"relaxed_in": "r²SCAN", "relaxed_by": "our DFT code", "cell": {"a": 5.138, "c": 13.884}, "sites": [["Li", "6a", 0, 0, 0], ["Nb", "6a", 0, 0, 0.2181], ["O", "18b", 0.0448, 0.3435, 0.2812]], "starting_structure": "a measured one from the Crystallography Open Database"}, "defect_in_r²SCAN": {"supercell_vectors_Å": [[-5.138, -8.899, 0.0], [-10.275, 0.0, 0.0], [-5.138, -2.966, -9.256]], "the_16_nearest_atoms_from_the_guest_by_charge_Å": {"+5": [["O", 0.83, -1.56, -0.77], ["O", 0.86, 1.56, -0.74], ["O", -1.78, 0.01, -0.75], ["O", 1.47, 0.15, 1.44], ["O", -0.63, -1.37, 1.44], ["O", -0.88, 1.28, 1.43], ["Li", -0.07, 2.99, 0.61], ["Nb", -0.02, 0.02, 3.1], ["Nb", 2.68, 1.61, 0.65], ["Nb", 0.01, -3.13, 0.68], ["Nb", -2.76, 1.53, 0.64], ["O", 3.17, 0.06, -0.73], ["O", -1.63, 2.75, -0.77], ["O", -1.58, -2.84, -0.75], ["O", 1.63, -0.19, -3.06], ["O", -1.03, -1.36, -3.08]], "+3": [["O", -1.01, -1.34, 0.88], ["O", 1.68, -0.2, 0.85], ["O", -0.64, 1.51, 0.96], ["O", 0.65, -1.41, -1.4], ["O", -1.58, 0.14, -1.38], ["O", 0.85, 1.41, -1.44], ["Li", -0.01, 2.95, -0.13], ["Li", 2.53, -1.51, -0.68], ["Li", -0.01, -0.09, -3.04], ["Li", -2.53, -1.54, -0.68], ["Li", -0.02, -2.97, 1.28], ["Li", 2.52, 1.46, 1.59], ["Li", -2.53, 1.51, 1.6], ["O", -3.47, -0.16, 0.92], ["O", 1.56, 3.1, 0.96], ["O", 1.89, -2.93, 0.9]]}}}, "notes": {"on all the methods": ["Charges from +5 to +1 were calculated, in a supercell of 80 atoms whose images lie 10.3 Å apart. There, at one mean-value k-point, away from Γ, VASP relaxed 70 defect structures with PBEsol, and then, with r²SCAN, the best at each charge that the defect held. A relaxation stops, often at its first step in the second functional, once it is predicted to gain under 4 meV more in the first or 8 meV in the second (16 after its first step), and that gain is counted. One that runs out of steps may have up to 50 meV left. The size correction (after Kumagai and Oba) uses a static permittivity of 24 to 40 by axis. Of the structures in PBEsol, 48 began from random places, at charges of +5, +4, +3 and +1, and nine of these came to no usable end. Where PBEsol left other forms near the best there, the lowest few were relaxed in r²SCAN too. Last, four in PBEsol began from the best structure of a nearby charge. That stage found no clearly lower state that is counted. After all that, one more structure was supplied, since other runs of ours suggested a lower state or a further stable charge. At +3 there was one that we had reached by relaxations, at this charge or others, from a starting structure with the guest in a host atom's place and that atom beside it. That one was relaxed in r²SCAN in the first supercell and, if it was sound there, in the larger one, which decides. That lowered r²SCAN's own state by 0.68 eV at +3. Each form that we had reached so was also tried in PBEsol at any nearby charge where it seemed promising, and only the best were supplied.", "But for what was supplied, only its likeliest places and some random ones were calculated, so a lower one may have been missed.", "A guest that takes a host atom's site, and leaves that atom between the others, can count as this defect too, but the search often misses such forms. The values aren't compared with those of the two as separate defects, which may cost less.", "At a charge of +5 it has in effect taken one Li's site in the first supercell, so the atom without a site is the host's.", "At a charge of +3 it has in effect taken one Nb's site in the first supercell, so the atom without a site is the host's.", "Only the nearest neighbours are listed, so longer bonds may be left out.", "Every value leaves out spin–orbit coupling, which in r²SCAN narrows the host's gap by 0.04 eV (1%). It is strong in the 5d shell of Ta, so any level or spin that involves that shell is less sure.", "The host was relaxed with its symmetry kept. On a coarser k-mesh that both codes took, VASP's gap with the supercell's PAW files differs from our DFT code's in HSE06 by −0.108 eV (−2.2%), and in DD-RSH-CAM by −0.125 eV (−2.1%). The conduction-band bottom is set by our DFT code's gap, so depths below it from VASP's cells would change by as much against VASP's own.", "DD-RSH-CAM's share of exact exchange comes from the electronic permittivity in r²SCAN, and wasn't made self-consistent. Fitted to the screening in the random-phase approximation on r²SCAN's bands, its inverse range is 1.40 Å⁻¹.", "The search can still miss a lower structure. In 91 settled defects of a random sample, twelve further random starting structures at each charge that they held lowered the least energy at some Fermi level by over 0.1 eV in 11, in r²SCAN's first supercell. The median of those falls was 0.4 eV (17% of the gap), and the largest 1.9 eV. Counting unstable charges too, 27 of 424 states fell by over 0.1 eV. This record's values include no such further random structures.", "To scale any error here, 0.1 eV is 2% of this crystal's gap in HSE06. The tests and other runs of ours that the methods' notes cite mostly used earlier builds of the programs."], "on r²SCAN": ["Aligned by the mean electrostatic potential, HSE06's valence-band top lies 0.71 eV below r²SCAN's, and its conduction-band bottom 0.38 eV above r²SCAN's, whose gap is 3.94 eV with the supercell's settings. Unless it is said below, a deep level stays put while those edges move, so its depth changes by that edge's shift.", "With r²SCAN, VASP also relaxed the states that are stable or nearly so in a larger supercell, of 190 atoms whose images lie 13.7 Å apart, and corrected them likewise. That changed their energies by +0.29 eV at +5, +0.22 eV at +4 with the electron trapped and −0.02 eV at +3. The results include those changes, while the structures are the first cell's. Any other charge takes the change of the nearest one that was repeated without a trapped carrier. Counting from the valence-band top, the first cell alone gave (+5/+3) at 4.02 eV; (+3/+2) not settled; (+2/+1) not settled; (+1/0) not settled. A still larger cell might move (+5/+3) and the formation energy by up to as much again, either way.", "The level (+5/+3) takes more than one electron at once (negative U), and there the charge +4 lies 0.15 eV higher with its electron self-trapped (and its self-interaction taken out). The level (+3/+2) isn't settled: at a charge of +2, its electron might trap itself in so polar a crystal, and no distortion that would trap it was calculated. It isn't known whether the defect can turn negative.", "At a charge of +3, it has 6 O at 1.89 to 2.19 Å, and one Nb atom has moved 3.9 Å away from it. At a charge of +5, it has 6 O at 1.93 to 2.11 Å, and one Li atom has moved 3.1 Å away from it.", "From its element at 0 K, whatever else that would form, it costs 2.05 eV less.", "The following capture's numbers are only for information, and aren't settled, since one of its two states is never stable. At a charge of +4 the defect can capture a hole from the valence-band top, which frees 4.02 eV. The atoms then move, by 1.4 amu^½ Å in mass-weighted distance, and give 0.64 eV to phonons, so the emission peaks at 3.37 eV. That relaxation includes its change of −0.08 eV from the first supercell to the larger one in r²SCAN. Of the first supercell's 0.72 eV, 0.39 eV is the correction for the cell's size, mostly for the ions' polarisation beyond it. The motion and its forces are only those within the cell. By the forces that set off that motion, the phonons' mean energy is 79 meV, and so the Huang–Rhys factor is 8.1. That makes the band 0.53 eV wide at half its height in the cold, and 0.56 eV at 300 K. The two states' parabolas cross 4.4 eV up, which is the classical barrier to capture without light. Any error in HSE06's gap passes into these energies. This capture is at the level (+5/+4), 4.02 eV above the valence-band top and 1.01 eV below the conduction-band bottom. That isn't among the levels above, since the state at a charge of +4 misses being stable by 0.15 eV where it comes nearest. In that state the electron traps itself. 50% of its orbital is on one Nb, with 25% in all on two more Nb nearby. The first Nb's 6 bonds to O, of 1.85 to 2.28 Å, change by between −0.02 and +0.11 Å.", "Where Ta has a partly filled d or f shell, its levels are less sure, since r²SCAN misplaces such a shell. At a charge of +5 the correction for the cell's size is 1.9 eV. It takes the charge as a point, and hasn't been tested here at so high a charge, so what rests on that state is less sure than usual.", "These further numbers aren't settled. A state at a charge of +1 isn't counted, since this method can't put a further, loosely held electron on the same footing as the trapped first one. If it is counted, then by r²SCAN's own states, at +5, +4, +3 and +1, without the trapped one, (+3/+1) lies 0.00 eV below the conduction-band bottom. A carrier in a wide orbital is counted from its band edge there, and moves with it from r²SCAN to HSE06. The energy of so spread an electron depends on the cell. At its one k-point, the perfect crystal's lowest empty level lies 0.00 eV above the conduction-band bottom. With a calculated band mass of 1.1 free-electron masses, a hydrogen-like model would bind the electron at a charge of +2 by roughly 0.12 eV.", "Whether a charge more negative than +2 is stable isn't known, since that turns on an energy that this method can't give.", "These numbers aren't settled, and are only for information. With the Fermi level at the valence-band top, the formation energy came out at −4.63 eV or less at a charge of +2, 0.35 eV or less at +1 and 5.36 eV or less at 0. A bound isn't a run's energy, but that of the next charge with a weakly bound carrier added.", "With the Fermi level at the valence-band top, the formation energy is −13.25 eV at a charge of +4. By these runs that charge is never stable.", "O₂ is taken as no richer than at 1000 K and 1 bar, and all else is at 0 K. With the Fermi level less than 3.45 eV above the valence-band top its energy is below zero, so it would form until it had pushed the Fermi level back.", "The size correction reaches 1.9 eV in the first supercell, so the energy at a charge of +5 is less sure. In such a compound of Nb, HSE06's gap may be too wide as well as too narrow, and the levels' depths err with it. The edges' error also passes into the formation energies of charged states, and of those with a shallow or localised carrier.", "The chemical potentials rest on energies at 0 K in r²SCAN, by our DFT code, of the elements, the host and any competing phases, each relaxed within its symmetry and searched for lower magnetic states in small cells. Those phases were picked from lists of known and predicted crystals by earlier calculations and learned potentials' estimates, so one may have been missed. Unmeasured cells that seem to be only the host with a little of the guest weren't counted."], "on HSE06": ["Our DFT code then relaxed the perfect cell and six of the defect's structures in HSE06, on the same lattice. The perfect cell's atoms moved by up to 0.06 Å, which gained 0.96 eV, and the defect's structures were given the same moves beforehand. The valence-band top and the gap of 5.13 eV are HSE06's by our DFT code for the crystal's own cell, whose atoms were relaxed likewise, but on a k-mesh and with its symmetry kept. That widened the gap by 0.10 eV.", "At each structure's end our DFT code searched for a lower electronic state, with the net spin free. The atoms were held in that search, so it can miss a state that is lower only once they have moved. For the states that count it found none more than 0.03 eV lower.", "Last, this hybrid relaxed the defect straight from each supplied structure. At +3 that gave the state that counts, whose gain on relaxing is from there.", "With r²SCAN, VASP also relaxed the states that are stable or nearly so in a larger supercell, of 190 atoms whose images lie 13.7 Å apart, and corrected them likewise. That changed their energies by +0.29 eV at +5, +0.22 eV at +4 and −0.02 eV at +3. HSE06 wasn't run in that cell, and its energies at those charges are given the same changes. A still larger cell might move a level by up to as much again, either way. Any other charge takes the change of the nearest one that was repeated without a trapped carrier. Where its own electron is spread and not trapped, that state takes the change of the one without it.", "As the Fermi level rises through the gap, the defect's charge seems to go from +5 to +3, then +1, then 0. (+5/+3) lies 3.92 eV above the valence-band top and 1.21 eV below the conduction-band bottom. It takes more than one electron at once (negative U), and there the charge +4 lies 0.27 eV higher. (+3/+1) isn't settled: at a charge of +2, its electron might trap itself in so polar a crystal, and no distortion that would trap it was calculated. Whatever that state's energy, the charges +3 and +1 cross 4.88 eV above the valence-band top and 0.25 eV below the conduction-band bottom. The charge of +1 may not be stable at all, since the state at a charge of +2 may lie lower. (+1/0) isn't settled: at a charge of 0, its electron might trap itself in so polar a crystal, and no distortion that would trap it was calculated. It isn't known whether the defect can turn negative.", "Counting from the valence-band top, the study from r²SCAN's energies, in HSE06's gap of 5.03 eV on r²SCAN's structure, has (+5/+3) at 3.86 eV; (+3/+2) not settled; (+2/+1) not settled; (+1/0) not settled. Not all of that study's levels are settled.", "At a charge of +3, it has 6 O at 1.88 to 2.21 Å, and one Nb atom has moved 3.9 Å away from it. At a charge of +5, it has 6 O at 1.92 to 2.10 Å, and one Li atom has moved 3.1 Å away from it.", "The defect's own relaxation in HSE06 gained 0.17 eV at +5, 0.30 eV at +4, 0.16 eV at +3 and 0.26 eV at +1.", "The following capture's numbers are only for information, and aren't settled, since one of its two states isn't counted as stable. At a charge of +3 the defect can capture a hole from the valence-band top, which frees 3.65 eV. Its luminescence isn't settled, since the larger supercell changed its two charges' energies unequally, and gave no relaxation energy that applies to it, so these numbers are only for information. Of that relaxation, 0.16 eV is the correction for the cell's size, mostly for the ions' polarisation beyond it. The motion and its forces are only those within the cell. An atom moves by 1.5 Å or more, even to the nearest copy of the final structure. Any error in HSE06's gap passes into these energies. So this capture's relaxation may include a step from one well to another, which one pair of parabolas doesn't describe, and no phonon energy, Huang–Rhys factor, barrier or width is given. This capture is at the level (+4/+3), 3.65 eV above the valence-band top and 1.48 eV below the conduction-band bottom. That isn't among the levels above, since the state at a charge of +4 misses being stable by 0.27 eV where it comes nearest. In that state, with one unpaired electron and 60% of the atoms' spin on one Nb, it has 6 O at 1.92 to 2.10 Å, and one Li atom has moved 3.1 Å away from it.", "Where Ta has a partly filled d or f shell, its levels are less sure, since its starting structures and spins come mostly from semilocal functionals, and a hybrid too can misplace such a shell. At a charge of +5 the correction for the cell's size is 0.9 eV. It takes the charge as a point, and hasn't been tested here at so high a charge, so what rests on that state is less sure than usual.", "In such a compound of Nb, HSE06's gap may be too wide as well as too narrow, and the levels' depths err with it."], "on DD-RSH-CAM": ["Our DFT code then relaxed the perfect cell and six of the defect's structures in DD-RSH-CAM, on the same lattice. The perfect cell's atoms moved by up to 0.08 Å, which gained 1.75 eV, and the defect's structures were given the same moves beforehand. The valence-band top and the gap of 6.19 eV are DD-RSH-CAM's by our DFT code for the crystal's own cell, whose atoms were relaxed likewise, but on a k-mesh and with its symmetry kept. That widened the gap by 0.16 eV. DD-RSH-CAM's share of exact exchange falls from 100% at short range to 20% at long range, which is the inverse of the crystal's electronic permittivity, and is half way between at 0.3 Å. Where a band edge is made of d levels whose shell isn't full, DD-RSH-CAM's gap can be far too wide: by 1 to 3 eV in the monoxides from MnO to NiO (Liu et al., 2020, J. Phys.: Condens. Matter 32, 015502). In our tests it is 0.7 eV too wide in TiO₂, whose shell is empty, and in LiCoO₂, whose cobalt has no moment, it is 6.5 eV where HSE06 gives 4.2.", "At each structure's end our DFT code searched for a lower electronic state, with the net spin free. The atoms were held in that search, so it can miss a state that is lower only once they have moved. For the states that count it found none more than 0.03 eV lower.", "Last, this hybrid relaxed the defect straight from each supplied structure. At +3 that gave the state that counts, whose gain on relaxing is from there.", "With r²SCAN, VASP also relaxed the states that are stable or nearly so in a larger supercell, of 190 atoms whose images lie 13.7 Å apart, and corrected them likewise. That changed their energies by +0.29 eV at +5, +0.22 eV at +4 and −0.02 eV at +3. DD-RSH-CAM wasn't run in that cell, and its energies at those charges are given the same changes. A still larger cell might move a level by up to as much again, either way. Any other charge takes the change of the nearest one that was repeated without a trapped carrier. Where its own electron is spread and not trapped, that state takes the change of the one without it.", "As the Fermi level rises through the gap, the defect's charge seems to go from +5 to +3, then +1, then 0. (+5/+3) lies 4.63 eV above the valence-band top and 1.56 eV below the conduction-band bottom. It takes more than one electron at once (negative U), and there the charge +4 lies 0.18 eV higher. (+3/+1) isn't settled: at a charge of +2, its electron might trap itself in so polar a crystal, and no distortion that would trap it was calculated. Whatever that state's energy, the charges +3 and +1 cross 5.63 eV above the valence-band top and 0.56 eV below the conduction-band bottom. The charge of +1 may not be stable at all, since the state at a charge of +2 may lie lower. (+1/0) isn't settled: at a charge of 0, its electron might trap itself in so polar a crystal, and no distortion that would trap it was calculated. It isn't known whether the defect can turn negative.", "Counting from the valence-band top, the study from r²SCAN's energies, in HSE06's gap of 5.0 eV, has (+5/+3) at 3.86 eV; (+3/+2) not settled; (+2/+1) not settled; (+1/0) not settled. That puts (+5/+3) 1.17 eV below HSE06's conduction-band bottom. Not all of that study's levels are settled.", "At a charge of +3, it has 6 O at 1.87 to 2.22 Å, and one Nb atom has moved 4.0 Å away from it. At a charge of +5, it has 6 O at 1.91 to 2.07 Å, and one Li atom has moved 3.1 Å away from it.", "The defect's own relaxation in DD-RSH-CAM gained 0.34 eV at +5, 0.61 eV at +4, 0.27 eV at +3 and 0.44 eV at +1.", "The following capture's numbers are only for information, and aren't settled, since one of its two states isn't counted as stable. At a charge of +3 the defect can capture a hole from the valence-band top, which frees 4.45 eV. Its luminescence isn't settled, since the larger supercell changed its two charges' energies unequally, and gave no relaxation energy that applies to it, so these numbers are only for information. Of that relaxation, 0.18 eV is the correction for the cell's size, mostly for the ions' polarisation beyond it. The motion and its forces are only those within the cell. An atom moves by 1.5 Å or more, even to the nearest copy of the final structure. Any error in DD-RSH-CAM's gap passes into these energies. So this capture's relaxation may include a step from one well to another, which one pair of parabolas doesn't describe, and no phonon energy, Huang–Rhys factor, barrier or width is given. This capture is at the level (+4/+3), 4.45 eV above the valence-band top and 1.74 eV below the conduction-band bottom. That isn't among the levels above, since the state at a charge of +4 misses being stable by 0.18 eV where it comes nearest. In that state, with one unpaired electron and 69% of the atoms' spin on one Nb, it has 6 O at 1.92 to 2.09 Å, and one Li atom has moved 3.1 Å away from it.", "Where Ta has a partly filled d or f shell, its levels are less sure, since its starting structures and spins come mostly from semilocal functionals, and a hybrid too can misplace such a shell. At a charge of +5 the correction for the cell's size is 0.9 eV. It takes the charge as a point, and hasn't been tested here at so high a charge, so what rests on that state is less sure than usual."]}, "run_times": ["HSE06 single point, with a search for lower states, in our DFT code (80 atoms): 359 s on 8 vCPUs (AMD EPYC).", "HSE06 relaxation, with a search for lower states, in our DFT code, 6 runs (80 to 81 atoms): 281 to 3,056 s each on 8 vCPUs (AMD EPYC, Intel Xeon).", "HSE06 band edges of the host in our DFT code (10 atoms): 14 s on 16 vCPUs (AMD EPYC).", "HSE06 relaxation of the host's own cell in our DFT code (10 atoms): 31 s on 8 vCPUs (AMD EPYC).", "HSE06 band edges of the host in our DFT code (10 atoms): 104 s on 8 vCPUs (Intel Xeon).", "DD-RSH-CAM single point, with a search for lower states, in our DFT code (80 atoms): 384 s on 8 vCPUs (AMD EPYC).", "DD-RSH-CAM relaxation, with a search for lower states, in our DFT code, 6 runs (80 to 81 atoms): 386 to 4,621 s each on 8 vCPUs (AMD EPYC, Intel Xeon).", "DD-RSH-CAM band edges of the host in our DFT code (10 atoms): 30 s on 16 vCPUs (AMD EPYC).", "DD-RSH-CAM relaxation of the host's own cell in our DFT code (10 atoms): 57 s on 8 vCPUs (AMD EPYC).", "DD-RSH-CAM band edges of the host in our DFT code (10 atoms): 84 s on 8 vCPUs (Intel Xeon).", "HSE06 relaxation, with a search for lower states, in our DFT code, 2 runs (81 atoms): 25 to 31 s each on one H100.", "HSE06 single point, with a search for lower states, in our DFT code (81 atoms): 38 s on one H100.", "DD-RSH-CAM relaxation, with a search for lower states, in our DFT code, 2 runs (81 atoms): 35 to 89 s each on one H100.", "DD-RSH-CAM single point, with a search for lower states, in our DFT code (81 atoms): 27 s on one H100.", "HSE06 single point of a reference in our DFT code (1 atoms): 27 s on 8 vCPUs (AMD EPYC).", "r²SCAN single point, with a search for lower states, in our DFT code, 3 runs (80 to 81 atoms): 29 to 176 s each on 8 vCPUs (AMD EPYC, AMD EPYC 9755, Intel Xeon).", "r²SCAN single point of a reference in our DFT code (1 atoms): 4 s on 8 vCPUs (AMD EPYC)."]}